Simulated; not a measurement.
{"title": "A matched pair for the selective deposition of HfO₂: HfCl₄, with EtI as the inhibitor, on Cu(111) and on HfO₂", "precursor": "HfCl₄ [hafnium tetrachloride]", "inhibitor": "EtI [iodoethane]", "co-reactant": "H₂O [water]", "series": ["Selective deposition: HfCl₄ [hafnium tetrachloride], after each inhibitor, on two surfaces. The first is bare Cu(111), and the second is amorphous HfO₂ with 6.7 OH per nm²"], "method": "Plane-wave PAW DFT, on periodic slabs. Learned potentials quenched any glass and proposed the poses and paths, and r²SCAN+rVV10 refined the lowest, so it gives the structures, bond lengths and charges. The other functionals' energies are single points on those structures, with hybrids only where the slab has a gap. A lower pose or path may exist, and only a few sorts of first reaction were searched. On a layer those were up to three sorts at what is left of the surface, and one attack on the inhibitor.", "known_errors": "Such calculations failed our test of whether they predict a measured selectivity. A kinetic rule, which we fixed beforehand, turned their energies into a call of growth on one surface, on the other, or with no selectivity. It was right for 22 of 50 published cases (44%), where always saying “no selectivity” is right for 25. Of the 25 selective cases it got 6 and had 3 backwards, and it called 9 of the other 25 selective. Where all the functionals agreed it was right for 19 of 38. On 24 further cases it got 11, as does that same guess. This tests the slabs, the energies and that rule together, and says nothing of any one energy's accuracy. The simpler comparisons of rates that are given here weren't tested themselves, and neither they nor the methods' agreement should be read as a forecast of whether or where a film grows. Each surface is one small, ideal patch, which is taken to stay as it is. A rate is that of the most reactive site that was found, however scarce, so a face with few such sites can seem as reactive as one with many. Steps, grain boundaries, dirt, later reactions, the precursor's decomposition in the gas and the growth of nuclei are left out, so a ratio of first steps' rates isn't a film's selectivity. This method's transition states missed our check against measurements: r²SCAN+rVV10 put 18 of 19, mostly of small molecules on silicon and metals, lower against the gas than experiments do, and was off by 0.38 eV on average (76% of their mean size, or 3.7 decades in a rate at 250 °C), and rev-vdW-DF2 by 0.30 eV (59%). A second check judged r²SCAN+rVV10's mean errors by pass marks that we fixed beforehand. Its measurements are mostly of small molecules, and its desorptions mostly of weakly bound ones, near 200 K. The 55 free-energy barriers to desorption from metals were 22% off, mostly too high, which passes, but is no better than guessing one value for all (rev-vdW-DF2 was 30% off, mostly too low, and misses). Without Au and Ag r²SCAN+rVV10's error is 32%, which would miss. The 31 on bare oxides and graphite were 18% off, which passes (rev-vdW-DF2 was 29% off, and misses). The 20 prefactors of desorption were 1.5 decades off, mostly too high, which only just passes, but is no better than guessing one value for all. The 16 free-energy barriers to a first reaction on metals were 26% off, mostly too low, which misses (rev-vdW-DF2 was 26% off, mostly too low, and misses). The 14 free-energy barriers to a layer's decomposition on metals were 51% off, mostly too high, which misses, and is no better than guessing one value for all (rev-vdW-DF2 was 50% off, and misses). The worst was four times too high, in a perfect layer that left its fragments no free site, and 3 more layers gave no value. The 10 chances that a precursor reacts at a collision were 4.2 decades off, too high in 8, which misses, and is no better than guessing one value for all (rev-vdW-DF2 was 4.0 decades off, too high in 8, and misses). About half of those references are our estimates from the dose that saturates a face, whereas the calculation is for its best site. The 12 chances that H₂ or CH₄ reacts at a collision with a metal were 1.6 decades off, too high in 12, which passes (rev-vdW-DF2 was 1.0 decades off, too high in 10, and passes). The 43 full layers' densities were 27% off, which misses. On metals the outcome was right for 42 of 43 molecules that react on heating, and 18 of 27 that leave whole, which misses. Another 5 of its slowest cases hadn't ended. No rate was checked for a precursor of Mo, Ru or Hf, on a native oxide, or for any precursor on a layer.", "definitions": "Energies are electronic ones, in eV, with no zero-point term. A binding energy, a top and a reaction energy count from the surface and the molecule apart, and are negative where they lie lower. A reaction's top is its highest saddle, or what stands in for one, and its products may lie higher still. Its barrier is that top above the whole molecule's bound state, as it's given. No barrier was searched between that state and the gas or a path's start, so the desorption barrier is taken as the binding's size. A reaction's values are those of the site where its path was followed, and its product may lie lower at another. A table of the fastest reaction's rates takes each method's own fastest at each temperature. But on a layer each reaction's way in from the gas was followed too, and gives the top where it's the harder step. A layer's loss counts from the intact layer, with any co-reactant apart. It's that of one of the better-held molecules, so a weaker one may go sooner, and the last ones later. A method that has no value for it is given r²SCAN+rVV10's in the fates. Those and the uptakes are a freshly dosed layer's, before any co-reactant. A star marks what is bound to the surface, and ·H a molecule or ligand that has taken up a hydrogen.", "rates": {"about": "Rates are by transition-state theory, from each named method's energies on r²SCAN+rVV10's structures, with a value for each temperature. The spread is the range of the methods' logarithms. rev-vdW-DF2 and optB88-vdW are close kin, so their agreement shows little. Gases are ideal, with their translation, rigid rotation, symmetry number and spin. Calculated vibrations are r²SCAN+rVV10's harmonic ones, of the whole molecule and of the surface's light atoms that it engages. A small imaginary one counts as real, and any under 50 cm⁻¹ is raised to that. Vibrations from the clean face are r²SCAN+rVV10's harmonic ones for the same sort of state without the inhibitor, so they leave out any entropy that crowding takes. Estimated vibrations come from a rule of ours, which turns a gas's rigid motions into soft vibrations and is fitted to calculated ones, so their prefactors are only typical ones. On 919 calculated states, most of them outside that fit, it misses the free energy's thermal part by 12% on average (about 13-fold in a rate at 280 °C), and by far more with bulky ligands, so it's shifted to match a like calculated state where there is one. Every site is taken to cover 0.2 nm², to match the calculated one, to ignore its neighbours and to trap each molecule that strikes it while it's empty. Desorption follows from that by detailed balance. “At once” marks a constant over kT/h, about 10¹³ s⁻¹, where this theory fails and no spread is given. A reaction's rate is how fast an unreacted site is converted for good, if that were its only reaction. A product can fall back until its by-product leaves, or until a further step uses it up, which is assumed to take a second. Only the time that a site spends unreacted is counted, so a rate can exceed that step's. A layer's group that leaves as a molecule counts as lost only once it's in the gas. An H atom that splits off an arriving molecule on a metal is assumed not to return. The rate includes the wait for a molecule, so it can't exceed the collisions, and methods that all reach that limit may still differ on the barrier. Tunnelling, other conformers and a weakly bound molecule's free gliding are left out, so the spread isn't the whole error. These are single steps on an ideal face, and not rates of growth.", "celsius": [150, 250, 350], "pressures_Pa": {"precursor": 10, "inhibitor": 100, "co-reactant": 100}}, "surfaces": {"Cu(111)": {"is": "bare Cu(111)", "work_function_eV": {"r²SCAN+rVV10": 4.93}}, "HfO₂": {"is": "amorphous HfO₂ with 6.7 OH per nm²", "note": "This is one patch of 1.2 nm² of one glass, whose sites differ from each other and from other patches'.", "slab's_band_edges_from_the_vacuum_eV": {"r²SCAN+rVV10": {"highest_filled": -5.69, "lowest_empty": -1.4}, "HSE06-D3(BJ)": {"highest_filled": -6.39, "lowest_empty": -1.07}}}}, "precursor_on_the_clean_surfaces": {"Cu(111)": {"cell": "0.88 nm², 64 atoms before the gas, 4×4 k-points and 510 eV", "whole_molecule": {"held_by": "4 bonds between its Hf and the face's Cu and 3 bonds between its Cl and the face's Cu", "shortest_distances_Å": {"its Hf to the face's Cu": 2.51, "its Cl to the face's Cu": 2.43}, "its_most_stretched_bond": "Hf–Cl, by 8%", "bader_charge_of_the_bound_molecule_e": -0.3, "binding_energy_eV": {"r²SCAN+rVV10": -1.24, "rev-vdW-DF2": -0.72, "optB88-vdW": -0.78, "spread": "0.52 eV (42%)"}, "vibrations": "calculated", "desorption": {"log10_prefactor_per_second_at_250_C": 16.5, "log10_rate_constant_per_second": {"r²SCAN+rVV10": [3.0, 5.6, 7.4], "rev-vdW-DF2": [9.2, 10.6, 11.6], "optB88-vdW": [8.5, 10.1, 11.1], "spread": [6.2, 5.0, 4.2]}}}, "fastest_reaction_by_r²SCAN+rVV10_at_250_C": {"equation": "HfCl₄ → HfCl₃* + Cl*", "doubts": ["Some of these results are doubtful; see the notes after them."], "sort": "scission of its Hf–Cl bond", "lengths_at_its_top_Å": {"Hf–Cl, parting": 2.95}, "bader_charge_of_the_gas's_atoms_at_its_end_e": -0.21, "reaction_energy_eV": {"r²SCAN+rVV10": -1.19, "rev-vdW-DF2": -0.71, "optB88-vdW": -0.77, "spread": "0.48 eV (40%)"}, "vibrations": "calculated", "log10_prefactor_per_second_at_250_C": 12.8, "notes_on_the_results": {"doubts": ["By r²SCAN+rVV10 at 250 °C its product mostly falls back, so its rate rests on the assumed further step, and would be higher if that is quicker, as when its parts move apart on the metal or one of them desorbs."]}}}, "HfO₂": {"cell": "1.19 nm², 105 atoms before the gas, 1×1 k-points and 540 eV", "whole_molecule": {"held_by": "2 bonds between its Hf and the face's O, 1 bond between its Cl and the face's Hf and 2 hydrogen bonds between its Cl and the face's H", "shortest_distances_Å": {"its Hf to the face's O": 2.13, "its Cl to the face's Hf": 2.75, "its Cl to the face's H": 2.24}, "its_most_stretched_bond": "Hf–Cl, by 9%", "bader_charge_of_the_bound_molecule_e": -0.12, "binding_energy_eV": {"r²SCAN+rVV10": -2.85, "rev-vdW-DF2": -2.36, "optB88-vdW": -2.59, "HSE06-D3(BJ)": -3.03, "ωB97M-V": -3.01, "spread": "0.67 eV (24%)"}, "vibrations": "calculated", "desorption": {"log10_prefactor_per_second_at_250_C": 17.6, "log10_rate_constant_per_second": {"r²SCAN+rVV10": [-15.0, -8.7, -4.5], "rev-vdW-DF2": [-9.2, -4.1, -0.6], "optB88-vdW": [-11.9, -6.3, -2.5], "HSE06-D3(BJ)": [-17.2, -10.5, -6.0], "ωB97M-V": [-16.9, -10.3, -5.9], "spread": [8.0, 6.4, 5.4]}}}, "fastest_reaction_by_r²SCAN+rVV10_at_250_C": {"equation": "O–H* + HfCl₄ → O–HfCl₃* + HCl", "sort": "exchange of its Cl with the face's O–H", "lengths_at_its_top_Å": {"O–H, parting": 1.39, "H–Cl, forming": 1.43, "Hf–O, forming": 1.88}, "reaction_energy_with_the_by_product_in_the_gas_eV": {"r²SCAN+rVV10": -1.53, "rev-vdW-DF2": -1.23, "optB88-vdW": -1.38, "HSE06-D3(BJ)": -1.68, "ωB97M-V": -1.65, "spread": "0.45 eV (29%)"}, "desorption_barrier_of_the_by_product_eV": {"r²SCAN+rVV10": 0.39, "rev-vdW-DF2": 0.37, "optB88-vdW": 0.41, "HSE06-D3(BJ)": 0.42, "ωB97M-V": 0.34, "spread": "0.08 eV (21%)"}, "vibrations": "calculated", "log10_prefactor_per_second_at_250_C": 12.5}, "other_reactions": [{"equation": "HfCl₄ → HfCl₃* + Cl*", "r²SCAN+rVV10": {"reaction_energy_eV": -2.65}, "notes_on_the_results": {"doubts": ["At 250 °C its product mostly falls back."]}}]}}, "inhibitor_on_the_clean_surfaces": {"Cu(111)": {"cell": "0.88 nm², 64 atoms before the gas, 4×4 k-points and 510 eV", "whole_molecule": {"held_by": "2 bonds between its I and the face's Cu", "shortest_distances_Å": {"its I to the face's Cu": 2.72}, "bader_charge_of_the_bound_molecule_e": 0.09, "binding_energy_eV": {"r²SCAN+rVV10": -0.87, "rev-vdW-DF2": -0.66, "optB88-vdW": -0.7, "spread": "0.21 eV (24%)"}, "vibrations": "calculated", "desorption": {"log10_prefactor_per_second_at_250_C": 16.0, "log10_rate_constant_per_second": {"r²SCAN+rVV10": [6.7, 8.5, 9.7], "rev-vdW-DF2": [9.2, 10.5, 11.4], "optB88-vdW": [8.7, 10.1, 11.1], "spread": [2.5, 2.0, 1.7]}}}, "fastest_reaction_by_r²SCAN+rVV10_at_250_C": {"equation": "EtI → I* + C₂H₅*", "sort": "scission of its C–I bond", "lengths_at_its_top_Å": {"C–I, parting": 2.71}, "bader_charge_of_the_gas's_atoms_at_its_end_e": -0.65, "reaction_energy_eV": {"r²SCAN+rVV10": -1.85, "rev-vdW-DF2": -1.29, "optB88-vdW": -1.28, "spread": "0.57 eV (31%)"}, "vibrations": "calculated", "log10_prefactor_per_second_at_250_C": 13.7}, "other_reactions": [{"equation": "EtI → C₂H₄I* + H*, by C–H scission", "doubts": ["Some of these results are doubtful; see the notes after them."], "r²SCAN+rVV10": {"reaction_energy_eV": -0.34}, "notes_on_the_results": {"doubts": ["Another proposed path, which might be lower, came to nothing in DFT.", "Its reaction energy is that of a lower form of the product, to which no way was calculated."]}}]}, "HfO₂": {"cell": "1.19 nm², 105 atoms before the gas, 1×1 k-points and 540 eV", "whole_molecule": {"held_by": "1 bond between its I and the face's Hf", "shortest_distances_Å": {"its I to the face's Hf": 3.53}, "bader_charge_of_the_bound_molecule_e": 0.03, "binding_energy_eV": {"r²SCAN+rVV10": -0.84, "rev-vdW-DF2": -0.71, "optB88-vdW": -0.89, "HSE06-D3(BJ)": -1.02, "ωB97M-V": -0.92, "spread": "0.31 eV (37%)"}, "vibrations": "calculated", "desorption": {"log10_prefactor_per_second_at_250_C": 16.2, "log10_rate_constant_per_second": {"r²SCAN+rVV10": [7.5, 9.2, 10.3], "rev-vdW-DF2": [9.1, 10.5, 11.4], "optB88-vdW": [6.9, 8.7, 9.9], "HSE06-D3(BJ)": [5.3, 7.4, 8.8], "ωB97M-V": [6.5, 8.4, 9.6], "spread": [3.8, 3.1, 2.6]}}}, "fastest_reaction_by_r²SCAN+rVV10_at_250_C": {"equation": "EtI → I* + C₂H₅*", "sort": "scission of its C–I bond", "lengths_at_its_top_Å": {"C–I, parting": 2.8, "C–O, forming": 2.12, "I–Hf, forming": 3.19}, "bader_charge_of_the_gas's_atoms_at_its_end_e": -0.13, "reaction_energy_eV": {"r²SCAN+rVV10": -1.41, "rev-vdW-DF2": -1.14, "optB88-vdW": -1.27, "HSE06-D3(BJ)": -1.61, "ωB97M-V": -1.46, "spread": "0.47 eV (33%)"}, "vibrations": "calculated and estimated", "log10_prefactor_per_second_at_250_C": 12.8}, "other_reactions": [{"equation": "O–H* + EtI → O–C₂H₅* + HI", "r²SCAN+rVV10": {"reaction_energy_with_the_by_product_in_the_gas_eV": 0.3}}]}}, "inhibitor_layers": {"Cu(111)": {"form": "a layer of C₂H₅ and I from EtI, held by C–Cu bonds (EtI → C₂H₅* + I*)", "molecules_in_the_cell": 4, "molecules_per_nm2": 2.7, "height_Å": 3.8, "bonds_to_the_face_of_its_largest_fragment": {"C–Cu": {"for_each_molecule": 3.0, "mean_Å": 2.26}}, "share_of_the_face_hidden_from_above": 0.83, "widest_opening_from_above_Å": 1.5, "widest_opening_with_one_missing_Å": 5.1, "energy_of_adding_the_first_eV": {"r²SCAN+rVV10": -1.86, "rev-vdW-DF2": -1.28, "optB88-vdW": -1.25, "spread": "0.61 eV (33%)"}, "loss_by_heat": {"equation": "C₂H₅* → C₂H₄ + H*", "reaction_energy_with_the_by_product_in_the_gas_eV": {"r²SCAN+rVV10": 0.95, "rev-vdW-DF2": 0.73, "optB88-vdW": 0.74, "spread": "0.22 eV (23%)"}, "vibrations": "calculated", "log10_rate_per_molecule_per_second": {"r²SCAN+rVV10": [5.0, 6.5, 7.5], "rev-vdW-DF2": [5.1, 6.5, 7.6], "optB88-vdW": [4.5, 6.1, 7.2], "spread": [0.6, 0.4, 0.4]}}, "loss_by_H₂O": {"equation": "C₂H₅* + H₂O → C₂H₆ + OH*", "reaction_energy_with_the_by_product_in_the_gas_eV": {"r²SCAN+rVV10": -0.87, "rev-vdW-DF2": -0.79, "optB88-vdW": -0.83, "spread": "0.08 eV (9%)"}, "vibrations": "calculated", "log10_rate_per_molecule_per_second": {"r²SCAN+rVV10": [-2.2, -1.4, -0.8], "rev-vdW-DF2": [-3.3, -2.2, -1.5], "optB88-vdW": [-2.6, -1.7, -1.1], "spread": [1.1, 0.8, 0.7]}}}, "HfO₂": {"form": "a layer of C₂H₅ and I from EtI, held by C–O bonds (EtI → C₂H₅* + I*)", "molecules_in_the_cell": 2, "molecules_per_nm2": 1.7, "height_Å": 1.7, "bonds_to_the_face_of_its_largest_fragment": {"C–O": {"for_each_molecule": 1.0, "mean_Å": 1.45}}, "share_of_the_face_hidden_from_above": 0.51, "widest_opening_from_above_Å": 4.7, "widest_opening_with_one_missing_Å": 6.7, "face's_protons_left_in_the_cell": {"O–H": 8}, "energy_of_adding_the_first_eV": {"r²SCAN+rVV10": -1.44, "rev-vdW-DF2": -1.13, "optB88-vdW": -1.29, "HSE06-D3(BJ)": -1.66, "ωB97M-V": -1.55, "spread": "0.53 eV (37%)"}, "loss_by_heat": {"equation": "C₂H₅* → C₂H₄ + H*", "reaction_energy_with_the_by_product_in_the_gas_eV": {"r²SCAN+rVV10": 1.58, "rev-vdW-DF2": 1.45, "optB88-vdW": 1.5, "HSE06-D3(BJ)": 1.66, "ωB97M-V": 1.51, "spread": "0.21 eV (13%)"}, "vibrations": "calculated", "log10_rate_per_molecule_per_second": {"r²SCAN+rVV10": [-10.1, -5.7, -2.7], "rev-vdW-DF2": [-8.7, -4.6, -1.7], "optB88-vdW": [-8.5, -4.4, -1.6], "HSE06-D3(BJ)": [-12.4, -7.6, -4.2], "ωB97M-V": [-13.2, -8.2, -4.7], "spread": [4.7, 3.8, 3.1]}}, "loss_by_H₂O": {"equation": "C₂H₅* + H₂O → C₂H₆O + H*", "reaction_energy_with_the_by_product_in_the_gas_eV": {"r²SCAN+rVV10": 0.22, "rev-vdW-DF2": 0.18, "optB88-vdW": 0.27, "HSE06-D3(BJ)": 0.26, "ωB97M-V": 0.29, "spread": "0.11 eV (50%)"}, "vibrations": "calculated", "log10_rate_per_molecule_per_second": {"r²SCAN+rVV10": [-12.0, -9.4, -7.6], "rev-vdW-DF2": [-12.0, -9.4, -7.6], "optB88-vdW": [-11.1, -8.6, -6.9], "HSE06-D3(BJ)": [-15.3, -12.0, -9.8], "ωB97M-V": [-15.0, -11.8, -9.6], "spread": [4.2, 3.4, 2.9]}}}}, "precursor_on_a_full_layer": {"Cu(111)": {"note": "These take the layer as given, though r²SCAN+rVV10 doesn't show it to stay at 150 or 250 or 350 °C.", "cell": "1.48 nm², with 140 atoms in the slab and its layer, 2×2 k-points and a cutoff of 510 eV", "doubts": ["Some of these results are doubtful; see the notes after them."], "not_searched": ["The products of scission of its Hf–Cl bond didn't keep their bonds as DFT relaxed them."], "whole_molecule": {"held_by": "bonding of its Hf to an inhibitor's I and bonding of its Cl to the face's Cu", "shortest_distances_Å": {"its Cl to the face's Cu": 2.49, "its Hf to an inhibitor's I": 3.14}, "height_of_its_Hf_above_the_undisturbed_layer's_highest_heavy_atom_Å": 1.4, "bader_charge_of_the_bound_molecule_e": -0.14, "binding_energy_eV": {"r²SCAN+rVV10": -0.52, "rev-vdW-DF2": -0.33, "optB88-vdW": -0.51, "spread": "0.19 eV (37%)"}, "vibrations": "estimated", "desorption": {"log10_prefactor_per_second_at_250_C": 16.8, "log10_rate_constant_per_second": {"r²SCAN+rVV10": [11.4, 12.4, "at once"], "rev-vdW-DF2": ["at once", "at once", "at once"], "optB88-vdW": [11.5, 12.5, "at once"]}}}, "notes_on_the_results": {"doubts": ["The search moved inhibitors by up to 3.4 Å across the face, and the energies include that. No barrier to those moves was calculated, so the layer may block more than this shows."]}}, "HfO₂": {"note": "These take the layer as given, though r²SCAN+rVV10 doesn't show it to stay at 150 °C.", "cell": "1.19 nm², with 121 atoms in the slab and its layer, 1×1 k-points and a cutoff of 540 eV", "doubts": ["Some of these results are doubtful; see the notes after them."], "whole_molecule": {"held_by": "bonding of its Hf to the face's O, bonding of its Cl to the face's Hf and bonding of its Hf to an inhibitor's I", "shortest_distances_Å": {"its Hf to an inhibitor's I": 3.1, "its Cl to the face's Hf": 2.59, "its Hf to the face's O": 2.09}, "height_of_its_Hf_above_the_undisturbed_layer's_highest_heavy_atom_Å": -0.6, "bader_charge_of_the_bound_molecule_e": -0.15, "binding_energy_eV": {"r²SCAN+rVV10": -1.74, "rev-vdW-DF2": -1.39, "optB88-vdW": -1.65, "HSE06-D3(BJ)": -1.91, "ωB97M-V": -1.9, "spread": "0.52 eV (30%)"}, "vibrations": "estimated", "desorption": {"log10_prefactor_per_second_at_250_C": 18.2, "log10_rate_constant_per_second": {"r²SCAN+rVV10": [-2.4, 1.6, 4.2], "rev-vdW-DF2": [1.9, 5.0, 7.1], "optB88-vdW": [-1.3, 2.5, 5.0], "HSE06-D3(BJ)": [-4.3, 0.0, 2.9], "ωB97M-V": [-4.3, 0.0, 2.9], "spread": [6.2, 5.0, 4.2]}}}, "fastest_reaction_by_r²SCAN+rVV10_at_250_C": {"equation": "O–H* + HfCl₄ → O–HfCl₃* + HCl", "sort": "exchange of its Cl with the face's O–H", "lengths_at_its_top_Å": {"O–H, parting": 1.59, "H–Cl, forming": 1.36, "Hf–O, forming": 2.05}, "reaction_energy_with_the_by_product_in_the_gas_eV": {"r²SCAN+rVV10": -0.54, "rev-vdW-DF2": -0.43, "optB88-vdW": -0.59, "HSE06-D3(BJ)": -0.72, "ωB97M-V": -0.65, "spread": "0.29 eV (54%)"}, "desorption_barrier_of_the_by_product_eV": {"r²SCAN+rVV10": 0.18, "rev-vdW-DF2": 0.14, "optB88-vdW": 0.2, "HSE06-D3(BJ)": 0.11, "ωB97M-V": 0.19, "spread": "0.09 eV (50%)"}, "vibrations": "from the clean face and estimated", "log10_prefactor_per_second_at_250_C": 13.1}, "other_reactions": [{"equation": "HfCl₄ → HfCl₃* + Cl*", "doubts": ["Some of these results are doubtful; see the notes after them."], "notes_on_the_results": {"doubts": ["At 250 °C its product mostly falls back.", "Other bonds changed too, or an inhibitor was pushed up, and the energies include that."]}}, {"equation": "[I]* + HfCl₄ → Cl* + [I]HfCl₃, where the inhibitor's group is in square brackets", "doubts": ["Some of these results are doubtful; see the notes after them."], "r²SCAN+rVV10": {"reaction_energy_with_the_by_product_in_the_gas_eV": 0.39}, "notes_on_the_results": {"doubts": ["It rises to its products, with no saddle.", "The surface without what leaves was built afresh from the undisturbed layer, which gave a lower form than the search's own. No path to that form was searched.", "Other bonds changed too, or an inhibitor was pushed up, and the energies include that."]}}], "notes_on_the_results": {"doubts": ["Other bonds changed too, or an inhibitor was pushed up, and the energies include that."]}}}, "precursor_on_a_layer_with_one_molecule_missing": {"Cu(111)": {"note": "These take the layer as given, though r²SCAN+rVV10 doesn't show it to stay at 150 or 250 or 350 °C.", "cell": "1.48 nm², with 132 atoms in the slab and its layer, 2×2 k-points and a cutoff of 510 eV", "not_searched": ["No further reaction was searched, since in the learned potential the precursor reacts freely with the face itself."], "whole_molecule": {"held_by": "bonding of its Hf to the face's Cu and bonding of its Cl to the face's Cu", "shortest_distances_Å": {"its Cl to the face's Cu": 2.42, "its Hf to the face's Cu": 2.62}, "height_of_its_Hf_above_the_undisturbed_layer's_highest_heavy_atom_Å": -0.3, "bader_charge_of_the_bound_molecule_e": -0.27, "binding_energy_eV": {"r²SCAN+rVV10": -1.37, "rev-vdW-DF2": -0.95, "optB88-vdW": -1.08, "spread": "0.42 eV (31%)"}, "vibrations": "estimated", "desorption": {"log10_prefactor_per_second_at_250_C": 16.8, "log10_rate_constant_per_second": {"r²SCAN+rVV10": [1.2, 4.2, 6.3], "rev-vdW-DF2": [6.2, 8.2, 9.6], "optB88-vdW": [4.7, 7.0, 8.6], "spread": [5.0, 4.0, 3.3]}}}, "fastest_reaction_by_r²SCAN+rVV10_at_250_C": {"equation": "HfCl₄ → HfCl₃* + Cl*", "doubts": ["Some of these results are doubtful; see the notes after them."], "sort": "scission of its Hf–Cl bond", "lengths_at_its_top_Å": {"Hf–Cl, parting": 3.48}, "reaction_energy_eV": {"r²SCAN+rVV10": -1.23, "rev-vdW-DF2": -0.78, "optB88-vdW": -0.87, "spread": "0.45 eV (37%)"}, "vibrations": "from the clean face and estimated", "log10_prefactor_per_second_at_250_C": 13.1, "notes_on_the_results": {"doubts": ["By r²SCAN+rVV10 at 250 °C its product mostly falls back, so its rate rests on the assumed further step, and would be higher if that is quicker, as when its parts move apart on the metal or one of them desorbs."]}}}, "HfO₂": {"note": "These take the layer as given, though r²SCAN+rVV10 doesn't show it to stay at 150 °C.", "cell": "1.19 nm², with 113 atoms in the slab and its layer, 1×1 k-points and a cutoff of 540 eV", "doubts": ["Some of these results are doubtful; see the notes after them."], "whole_molecule": {"held_by": "bonding of its Hf to the face's O, bonding of its Cl to the face's Hf and hydrogen bonding of its Cl to the face's H", "shortest_distances_Å": {"its Cl to the face's Hf": 2.71, "its Hf to the face's O": 1.97}, "height_of_its_Hf_above_the_undisturbed_layer's_highest_heavy_atom_Å": -2.0, "bader_charge_of_the_bound_molecule_e": -0.19, "binding_energy_eV": {"r²SCAN+rVV10": -2.5, "rev-vdW-DF2": -2.06, "optB88-vdW": -2.33, "HSE06-D3(BJ)": -2.72, "ωB97M-V": -2.66, "spread": "0.66 eV (26%)"}, "vibrations": "estimated", "desorption": {"log10_prefactor_per_second_at_250_C": 18.1, "log10_rate_constant_per_second": {"r²SCAN+rVV10": [-11.6, -5.9, -2.1], "rev-vdW-DF2": [-6.4, -1.7, 1.5], "optB88-vdW": [-9.7, -4.3, -0.7], "HSE06-D3(BJ)": [-14.3, -8.0, -3.9], "ωB97M-V": [-13.6, -7.5, -3.4], "spread": [7.9, 6.3, 5.4]}}}, "fastest_reaction_by_r²SCAN+rVV10_at_250_C": {"equation": "O–H* + HfCl₄ → O–HfCl₃* + HCl", "doubts": ["Some of these results are doubtful; see the notes after them."], "sort": "exchange of its Cl with the face's O–H", "lengths_at_its_top_Å": {"O–H, parting": 1.45, "H–Cl, forming": 1.38, "Hf–O, forming": 2.01}, "reaction_energy_with_the_by_product_in_the_gas_eV": {"r²SCAN+rVV10": -1.01, "rev-vdW-DF2": -0.73, "optB88-vdW": -0.92, "HSE06-D3(BJ)": -1.28, "ωB97M-V": -1.19, "spread": "0.55 eV (54%)"}, "desorption_barrier_of_the_by_product_eV": {"r²SCAN+rVV10": 0.61, "rev-vdW-DF2": 0.56, "optB88-vdW": 0.63, "HSE06-D3(BJ)": 0.63, "ωB97M-V": 0.55, "spread": "0.08 eV (13%)"}, "vibrations": "calculated and from the clean face and estimated", "log10_prefactor_per_second_at_250_C": 13.1, "notes_on_the_results": {"doubts": ["Other bonds changed too, or an inhibitor was pushed up, and the energies include that."]}}, "other_reactions": [{"equation": "HfCl₄ → HfCl₃* + Cl*", "doubts": ["Some of these results are doubtful; see the notes after them."], "r²SCAN+rVV10": {"reaction_energy_eV": -1.37}, "notes_on_the_results": {"doubts": ["At 250 °C its product mostly falls back.", "Other bonds changed too, or an inhibitor was pushed up, and the energies include that."]}}, {"equation": "[I]* + HfCl₄ → Cl* + [I]HfCl₃*, where the inhibitor's group is in square brackets", "r²SCAN+rVV10": {"reaction_energy_eV": -1.84}}], "notes_on_the_results": {"doubts": ["A proton of the surface has already moved in the bound state, from which no path was searched, so a barrier from it is an upper limit, and a rate that waits on it a lower one.", "Other bonds changed too, or an inhibitor was pushed up, and the energies include that."]}}}, "comparison": {"about": "These are calculated steps on ideal slabs, and no forecast of whether or where a film grows, even where the methods agree. A rule that we built on such steps called 22 of 50 published cases of selective deposition rightly (44%), where always saying “no selectivity” gets 25. What follows comes from the same states as the rates above. The precursor's uptake is how often an empty site gains it for at least a second. Where the bound molecule stays that long, every collision is assumed to count, less any that a calculated saddle before that state turns back. Otherwise it's the collisions times the chance of its likeliest reaction that leaves its central atom there. It has a range where a product can fall back or carry that atom off, or where the whole molecule, if it ignored its neighbours, would fill most sites but leaves within a second, as the further step that uses that state up takes a second or no time. Where r²SCAN+rVV10 has a by-product leave within that second, its calculated exit is the further step, and gives no range. By our own criterion the inhibitor stays where a lone molecule takes the layer's form within 100 s at 100 Pa, and then can't return to the gas within a second. A form that loses an H to a metal, or an acidic one to a bare metallic nitride's N or a metal's adsorbed O (whose hop to the metal is assumed), stays instead unless it's over 0.2 eV uphill in free energy, with that H adsorbed or gone as H₂ at 0.1 Pa, and always where we lack the H's energy. The layer is then taken to be complete, unless heat removes one of its molecules, or takes one over the top of a scission on a metal (other than a β hydrogen's), within a second, which may only thin it, and the precursor then has no rate. Nor has it where a form that wouldn't last crosses such a top, or loses one of two fragments other than H, sooner than it returns to the gas. Otherwise, where no form stays the surface is taken to be clean, though a few molecules may still break there, and where only another form does, whose layer wasn't calculated, the precursor has no rate. A layer is full by our own cut-off on what a further molecule gains, and a missing molecule's site is as it was before the inhibitor came. Further bonds, cross-links and reactions of a molecule's leftover ligands are left out, and only a few sorts of loss were searched. A form that has given off a by-product is assumed not to return, though on a hydroxylated oxide it might, by taking a neighbouring OH's proton.", "the_inhibitor's_fate": {"Cu(111)": {"r²SCAN+rVV10": ["thins or decomposes", "thins or decomposes", "thins or decomposes"], "rev-vdW-DF2": ["thins or decomposes", "thins or decomposes", "thins or decomposes"], "optB88-vdW": ["thins or decomposes", "thins or decomposes", "thins or decomposes"]}, "HfO₂": {"r²SCAN+rVV10": ["reacts too slowly to stay", "stays", "stays but may not fill its layer"], "rev-vdW-DF2": ["reacts too slowly to stay", "reacts too slowly to stay", "doesn't stay"], "optB88-vdW": ["stays", "stays", "stays in another form"], "HSE06-D3(BJ)": ["reacts too slowly to stay", "stays", "stays"], "ωB97M-V": ["reacts too slowly to stay", "reacts too slowly to stay", "reacts too slowly to stay"]}}, "log10_of_the_precursor's_uptake_on_Cu(111)_over_that_on_HfO₂": {"without the inhibitor": {"r²SCAN+rVV10": ["-3.0 to 0.0", "-5.5 to 0.0", "-7.2 to 0.0"], "rev-vdW-DF2": ["-8.8 to 0.0", "-10.2 to 0.0", "-11.1 to -0.1"], "optB88-vdW": ["-8.1 to 0.0", "-9.6 to 0.0", "-10.6 to 0.0"], "spread": [5.8, 4.7, 3.9]}}, "at_250_C": {"the inhibitor": "By r²SCAN+rVV10, on Cu(111) the inhibitor thins or decomposes, and on HfO₂ it stays. On Cu(111) heat removes a better-held molecule of the layer in about 10^-6 s (C₂H₅* → C₂H₄ + H*, +0.9 eV). What that leaves can differ from the calculated gap. On Cu(111) H₂O removes a better-held molecule of the layer in about 10^1 s (C₂H₅* + H₂O → C₂H₆ + OH*, -0.9 eV). What that leaves can differ from the calculated gap. By rev-vdW-DF2 and ωB97M-V, on HfO₂ it reacts too slowly to stay. The film's own surface is like HfO₂, so in this model further doses of the inhibitor would fare on the film as they do there.", "without the inhibitor": "By r²SCAN+rVV10, on Cu(111) the precursor is taken up by reacting (HfCl₄ → HfCl₃* + Cl*), at about 10^-1 s⁻¹, or at about 10^4 s⁻¹ if that product, which can fall back, is used up at once. On HfO₂ the precursor binds by 2.8 eV and stays, and is assumed to be taken up at every collision, which is an upper limit, as any barrier on its way in is left out. Its calculated uptake is left undecided between the two by all 3 methods."}}}